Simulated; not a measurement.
{"formula": "Sr3ZrV2O9", "space_group": "C2", "property": "refractive index and optical absorption", "method": {"name": "r²SCAN+U by independent particles, moved to HSE06's gap, without excitons, local fields, phonons or spin–orbit coupling", "program": "dft", "known_error": "We have no test on magnets, and in our tests on 54 other crystals with direct gaps over 1.2 eV, it missed the refractive index measured below the gap by 3% on average."}, "notes": ["HSE06 can hold up moments and open a false gap in a compound that is really a metal, as many with one d electron or a mixed valence are.", "The onsets share the error of HSE06's gap. In our tests on seven magnetic oxides of Ti or V, HSE06's gap was 0.9 to 2.2 eV wider than the measured one.", "The remaining notes are on the crystal's structure and ground state.", "r²SCAN+U can choose the wrong magnetic order, or give one to a crystal that really has none.", "A U can give moments to a compound with one d electron that really has none, as it does the metal SrVO₃, and VO₂, whose ions really pair.", "With a U, an order of the d orbitals can distort a crystal far more than it really does."], "caution": "Some of these results are doubtful; see the notes after them.", "structure": {"cell": {"a": 9.733, "b": 5.561, "c": 6.856, "beta": 90.95}, "sites": [["Sr", "2a", 0, 0, 0], ["Sr", "4c", 0.1658, 0.4996, 0.327], ["Zr", "2b", 0, 0.9988, 0.5], ["V", "4c", 0.1665, 0.4971, 0.8409], ["O", "2a", 0, 0.5125, 0], ["O", "4c", 0.0868, 0.2521, 0.6805], ["O", "4c", 0.0898, 0.7326, 0.6737], ["O", "4c", 0.1701, 0.9962, 0.3249], ["O", "4c", 0.2499, 0.2827, 0.0049]], "relaxed_in": "r²SCAN+U (U = 1 eV on V)", "starting_structure": "a calculated one from the Alexandria database"}, "values": {"refractive_index_at_long_wavelengths": 2.21, "electronic_permittivity": 4.91, "refractive_index_at_589_nm": 2.35, "refractive_index_at_589_nm_by_polarisation": {"at 22° from a": 2.29, "along b": 2.36, "at 23° from c": 2.39}, "birefringence_at_long_wavelengths": 0.067, "birefringence_at_589_nm": 0.095, "abbe_number": null, "onset_of_direct_absorption_at_1_per_μm_eV": 2.93, "onset_above_band_gap_eV": 0.74, "onset_of_direct_absorption_at_10_per_μm_eV": 2.99, "direct_absorption_at_589_nm_per_μm": 0, "efficiency_of_an_ideal_solar_cell_0.5_μm_thick_by_direct_absorption_percent": 3.9}, "ground_state": {"method": "r²SCAN+U", "program": "dft", "energy_above_hull_meV_per_atom": 20, "magnetic_order": "antiferromagnetic"}, "notes_on_the_results": {"notes": ["Every transition is moved up by 1.48 eV, which makes the least direct gap 2.29 eV, as in HSE06. The band gap in HSE06 is 2.19 eV, and without phonons nothing is absorbed between the two.", "The transition across r²SCAN+U's least direct gap is forbidden or nearly so: its Kane energy 2|p|²/m is under 0.01 eV. No transition at that point up to 3.0 eV higher has a mean Kane energy of 1 eV.", "Direct absorption that is under 1 per μm, but can still matter in a thick piece, begins at the least direct gap of 2.29 eV.", "The polarisations' onsets lie close together: their spread, from where one reaches 1 per μm to where all do, is 0.04 eV.", "Up to 9 eV, the mean ε₂, smoothed, has 5 peaks, of which the lowest in energy and the most prominent are 5.1 at 3.1 eV, 1.8 at 3.8 eV, 4.8 at 6.8 eV and 5.5 at 8.5 eV.", "The mean index rises by 0.1554 from 656 to 486 nm, for an Abbe number of 8.7, which doesn't count, since the crystal absorbs at or near those wavelengths.", "Sunlight (AM1.5G) offers 10.8 mA/cm² above the band gap of 2.19 eV, of which a film 500 nm thick on a mirror, with no reflection at its front, absorbs 2.3 by direct transitions. With only the radiative loss of a perfect absorber with that gap, a film's efficiency would be 3.9%. That is as uncertain as the absorption near the edge.", "The shift exceeds the gap that it corrects, so the strength of the absorption near the edge is uncertain. Where that absorption is strong, the index is uncertain too, even at long wavelengths. In a magnet one shift for all transitions is crude, and those within an ion's own shell, which colour many such crystals, are missing.", "The remaining notes are on the crystal's structure and ground state.", "The crystal's relaxation began in space group P-3m1 with 15 atoms in the primitive cell, and didn't keep that symmetry."]}, "run_times": {"this_property": ["HSE06 single point with band energies (30 atoms, 18 k-points, bands at 8 k-points, spin-polarised): 3.8 min on 16 vCPUs (AMD EPYC).", "r²SCAN+U single point with independent-particle optics, 2 runs (30 atoms, 120 k-points, spin-polarised): 3.3 min (1 k-point for the optics, 98 empty bands) and 69 min (143 empty bands) on 16 vCPUs (AMD EPYC).", "Together these used 20 vCPU-hours."]}}